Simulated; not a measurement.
{"material": "A free film of rutile (P4₂/mnm) SnO2 with (100) faces, 6 layers of cations thick, in a 2×1 cell, at its crystal's own lattice, with 2 × (HF taken up) on each face of the cell", "series": ["A free film of rutile (P4₂/mnm) SnO2 with (100) faces, 6 layers of cations thick, in a 2×1 cell, at its crystal's own lattice, with both faces ended alike. What changes is the ending.", "A free film of rutile (P4₂/mnm) SnO2 with (100) faces, 6 layers of cations thick, in a 2×1 cell, at its crystal's own lattice, with n × (HF taken up) on each face of the cell. What changes is the number n."], "method": "Plane-wave PAW DFT in VASP 6.6.1, with static nuclei and a 600 eV cutoff, on a neutral periodic film of Sn12O24F4H4 with 14 Å of vacuum and a dipole correction. It was cut from the crystal's r²SCAN+rVV10 structure (indexed on a cell of 4.748, 4.748 and 3.201 Å at 90.0°, 90.0° and 90.0°), with a face of 6.401 × 4.748 Å at 90.0°. Energies are on a 2×3 k-mesh that is shifted off Γ. Levels are on a 3×4 one with Γ, which can miss a band's edge, and so are HSE06's energies, as differences from r²SCAN+rVV10's. One-shot HSE06 is HSE06's energy and levels on r²SCAN+rVV10's orbitals, without self-consistency. There is no vibrational energy, substrate or electrode. The learned potential PET-MAD, with an electrostatic term of ours, relaxed 483 arrangements of a face on 1 cut of the crystal, with the inside held, and then 12 whole films. With its steps, r²SCAN+rVV10 relaxed 1 structure. No larger cell was searched, and no other phase unless the film fell into it. Its cations were cut only as they can be in the face's smallest cell. Every atom was free, with no symmetry. The other functionals' values are single points on that structure and on its crystal's. By our own marks, a film keeps its phase if at most a twentieth of its middle layers' bonds break, as few are new, and as vectors they lie within 0.35 Å of the crystal's on average. A bond that moves by over 1.2 Å counts as broken.", "known_errors": ["We have no measured energy for this sort of ending.", "The crystals' ionisation energies in HSE06, one-shot or self-consistent, against 9 from photoemission on oxides and GaN: 7% off on average (our mark is 10%), and 3 are too large in size; the changes between them are 71% off (mark 50%), and 24 of 27 go the right way. This missed our marks.", "A search with twice the effort, from another seed, found a lower form, by over 0.02 J/m², in 3 of 34 films with an ending or moved ions that keep their phase. The largest gain was 0.09 J/m², or 8% of their mean surface energy.", "The records give the forms so found, but a film with no such start may have missed as much.", "With hydrogen on the faces, the levels depend on which of several nearly tied arrangements is lowest. In 33 of our first 94 watered films with several forms, those within 0.1 eV of each other differed by over 0.5 eV in the vacuum's step, and by up to 1.9 eV, or 30% of an ionisation energy.", "In PBEsol, Quantum ESPRESSO's energies for each area differ from VASP's by 1.1% on average, in 82 of our bare films.", "On average over the 16 of our bare SnO2 films that had both, one-shot HSE06 differs from self-consistent HSE06 by 1.1% in the energy for each area, +0.05 eV (+0.6%) in the ionisation energy and +0.01 eV (+0.5%) in the gap."], "thickness_at_the_crystal's_density_nm": 1.42, "r²SCAN+rVV10_phase": "Of the 36 bonds that its middle has as cut, it has broken 0, and it has made 0 new. As vectors they lie 0.03 Å from the crystal's. The coordination there is 6.0. So it keeps its phase.", "energies": {"about": "The film's energy over that of its crystal and the gases, for the area of its two faces, so it's their mean. The cell takes up 4 HF, as free molecules at 0 K.", "surface_energy_J_per_m2": {"r²SCAN+rVV10": -0.524, "r²SCAN": -0.609, "PBEsol": -0.555, "LDA": -0.716, "one-shot HSE06": -0.518}, "the_compound's_usual_phase": "rutile (P4₂/mnm)", "the_film's_energy_over_that_phase's_crystal_and_the_gases_meV_per_cation": {"r²SCAN+rVV10": -165.7, "r²SCAN": -192.5, "PBEsol": -175.4, "LDA": -226.4, "one-shot HSE06": -163.6}, "coverage": "6.58 × (HF taken up) per nm²", "energy_of_the_change_from_the_bare_film_eV": {"for": "each (HF taken up)", "r²SCAN+rVV10": -2.092, "r²SCAN": -1.955, "PBEsol": -1.728, "LDA": -2.137, "one-shot HSE06": -1.765, "methods_agree_on_the_sign": "yes"}}, "r²SCAN+rVV10_stress": {"about": "The film's stress beyond its crystal's, as the mean of its two faces. It's positive where a face would shrink, and x is along the cell's first axis.", "surface_stress_N_per_m": {"xx": -0.14, "yy": 0.94, "xy": 0.0}}, "levels_eV": {"the_top's_vacuum_over_the_bottom's": {"r²SCAN+rVV10": 0.0, "r²SCAN": 0.0, "PBEsol": 0.0, "LDA": 0.0}, "about_the_edges": "Against the vacuum beside each face. The film's own edges are its last filled and first empty levels, wherever in the film they lie. The crystal's edges are those of the bulk, placed by the mean potential at the middle layers' cations, so they leave out surface states and confinement.", "the_film's_own_edges": {"r²SCAN+rVV10": {"top": {"ionisation_energy": 8.53, "electron_affinity": 6.28}, "bottom": {"ionisation_energy": 8.53, "electron_affinity": 6.28}, "gap": 2.25}, "one-shot HSE06": {"top": {"ionisation_energy": 9.41, "electron_affinity": 6.07}, "bottom": {"ionisation_energy": 9.41, "electron_affinity": 6.07}, "gap": 3.34}}, "the_crystal's_edges": {"r²SCAN+rVV10": {"top": {"ionisation_energy": 8.44, "electron_affinity": 6.66}, "bottom": {"ionisation_energy": 8.44, "electron_affinity": 6.66}, "gap": 1.78}, "one-shot HSE06": {"top": {"ionisation_energy": 9.31, "electron_affinity": 6.44}, "bottom": {"ionisation_energy": 9.31, "electron_affinity": 6.45}, "gap": 2.87}}, "change_in_the_crystal's_ionisation_energy_from_the_bare_film_as_the_faces'_mean": {"r²SCAN+rVV10": 0.08, "one-shot HSE06": 0.08, "methods_agree_on_the_sign": "yes"}}, "r²SCAN+rVV10_structure": {"about": "Coordinations are Hoppe's effective ones, with their weighted bond lengths. An anion's charge is Bader's, with its hydrogens'. A face's anions are those down to 1.2 Å under its outer layer of cations.", "space_group_within_0.05_A": "Pmn2_1", "its_cut_leaves_two_like_faces": true, "the_crystal": {"coordination": 6.0, "bond_A": 2.061, "bader_charge_e": 2.6, "anions": ["8 O on 3 cations at 2.06 Å, -1.30 e"]}, "layers_of_cations_from_the_top": {"coordination": [5.9, 6.0, 6.0, 6.0, 6.0, 5.9], "bond_A": [2.043, 2.061, 2.06, 2.06, 2.061, 2.043], "bader_charge_e": [2.64, 2.6, 2.6, 2.6, 2.6, 2.64]}, "spacings_between_them_A": [2.364, 2.37, 2.371, 2.37, 2.364], "their_changes_from_the_crystal's_percent": [-0.4, -0.2, -0.1, -0.2, -0.4], "each_face's_anions_and_any_foreign_ones_inside": {"top": ["2 F on 1 cation at 1.96 Å, -0.75 e", "2 O on 3 cations at 2.05 Å, -1.30 e", "2 OH on 2 cations at 2.08 Å, -0.60 e"], "bottom": ["2 F on 1 cation at 1.96 Å, -0.75 e", "2 O on 3 cations at 2.05 Å, -1.30 e", "2 OH on 2 cations at 2.08 Å, -0.60 e"]}, "cell_A": [[6.401, 0.0, 0.0], [0.0, 4.748, 0.0], [0.0, 0.0, 28.3]], "fractional_positions": {"F": "0.7502 0.8279 0.7527; 0.2502 0.8280 0.7526; 0.5011 0.3277 0.2473; 0.0011 0.3277 0.2473", "H": "0.5006 0.1214 0.7512; 0.0007 0.1214 0.7512; 0.2507 0.6212 0.2488; 0.7508 0.6213 0.2488", "O": "0.5004 0.3234 0.7447; 0.0005 0.3233 0.7447; 0.0004 0.6824 0.6745; 0.5004 0.6824 0.6745; 0.7505 0.1868 0.6600; 0.2505 0.1868 0.6600; 0.2505 0.8137 0.5921; 0.7505 0.8137 0.5921; 0.0005 0.3122 0.5753; 0.5005 0.3122 0.5753; 0.5006 0.6923 0.5087; 0.0006 0.6923 0.5087; 0.2507 0.1923 0.4914; 0.7507 0.1923 0.4914; 0.7507 0.8121 0.4248; 0.2507 0.8121 0.4248; 0.0008 0.3136 0.4079; 0.5008 0.3136 0.4079; 0.5009 0.6868 0.3401; 0.0009 0.6868 0.3401; 0.7509 0.1823 0.3255; 0.2509 0.1823 0.3255; 0.2509 0.8232 0.2554; 0.7509 0.8232 0.2554", "Sn": "0.7504 0.5063 0.7092; 0.2504 0.5063 0.7092; 0.5005 0.0012 0.6256; 0.0005 0.0012 0.6256; 0.7506 0.5021 0.5419; 0.2506 0.5021 0.5419; 0.0007 0.0021 0.4581; 0.5007 0.0020 0.4581; 0.2508 0.5011 0.3744; 0.7508 0.5011 0.3744; 0.0009 0.0063 0.2909; 0.5009 0.0062 0.2909"}}, "run_times": ["a crystal's r²SCAN+rVV10 relaxation in VASP, with steps from PET-MAD (6 atoms): 398 s on 16 vCPUs (AMD EPYC).", "a search of the faces with the learned potential PET-MAD, 5 runs (18 to 44 atoms): 106 to 299 s each on 16 vCPUs (AMD EPYC, Intel Xeon).", "a film's r²SCAN+rVV10 relaxation in VASP, with steps from PET-MAD, 4 runs (18 to 44 atoms): 778 to 2,573 s each on 16 vCPUs (AMD EPYC, Intel Xeon).", "relaxations with the learned potential PET-MAD (44 atoms): 52 s on 8 vCPUs (Intel Xeon).", "a film's single points in VASP, in r²SCAN+rVV10, r²SCAN, PBEsol and the LDA, with Bader's charges by critic2, 2 runs (18 to 44 atoms): 473 to 1,665 s each on 16 vCPUs (AMD EPYC).", "a film's one-shot HSE06 single point in VASP, after one in r²SCAN+rVV10, 2 runs (18 to 44 atoms): 584 to 1,109 s each on 16 vCPUs (AMD EPYC).", "a crystal's single points in VASP, in r²SCAN+rVV10, r²SCAN, PBEsol and the LDA, with Bader's charges by critic2, 2 runs (6 to 12 atoms): 265 to 323 s each on 16 vCPUs (AMD EPYC, Intel Xeon).", "a crystal's one-shot HSE06 single point in VASP, after one in r²SCAN+rVV10, 3 runs (6 to 12 atoms): 343 to 631 s each on 16 vCPUs (AMD EPYC).", "a crystal's single points in VASP, in r²SCAN+rVV10, r²SCAN, PBEsol and the LDA, with Bader's charges by critic2 (6 atoms): 162 s on 8 vCPUs (AMD EPYC).", "a molecule's r²SCAN+rVV10 relaxation in VASP, and its single points in the other functionals (2 atoms): 496 s on 16 vCPUs (AMD EPYC)."]}